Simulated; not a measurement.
{"formula": "Sr2YTe3", "space_group": "C2/m", "property": "electric field gradients and quadrupole couplings", "method": {"name": "r²SCAN+rVV10", "program": "dft", "known_error": "In our tests on 74 crystals, 83 quadrupole couplings of various elements lay typically 10% from the measured ones, and within 25% four times in five, though small ones can be far off."}, "notes": ["The gradients are for atoms at rest. Vzz is the tensor's principal value of largest size. A coupling is the size of eQVzz/h, for the isotope's tabulated quadrupole moment Q (Stone, IAEA, INDC(NDS)-0833, 2021). A site's number counts its element's sites in the structure's order.", "Spin–orbit coupling is left out, which can move the gradients at and beside Te. In our tests it moved some heavy elements' by next to nothing, and Bi's in Bi₂Se₃ by over half."], "caution": "Some of these results are doubtful; see the notes after them.", "structure": {"cell": {"a": 7.884, "b": 13.645, "c": 7.949, "beta": 109.32}, "sites": [["Sr", "2a", 0, 0, 0], ["Sr", "2d", 0, 0.5, 0.5], ["Sr", "4g", 0, 0.3376, 0], ["Y", "4h", 0, 0.167, 0.5], ["Te", "4i", 0.2337, 0, 0.7343], ["Te", "8j", 0.2483, 0.1723, 0.2625]], "relaxed_in": "r²SCAN+rVV10", "starting_structure": "a calculated one from the Alexandria database"}, "values": {"sites": {"Sr1": {"Vzz_1e21_V_per_m2": -2.37, "asymmetry": 0.0, "Vzz_axis": "towards a neighbouring Te", "isotope": "87Sr", "quadrupole_coupling_size_MHz": 17.5, "highest_NQR_line_MHz": 2.92}, "Sr2": {"Vzz_1e21_V_per_m2": 0.39, "asymmetry": 0.38, "Vzz_axis": "at 64° to its shortest bond (to Te)", "isotope": "87Sr", "quadrupole_coupling_size_MHz": 2.9, "highest_NQR_line_MHz": 0.477}, "Sr3": {"Vzz_1e21_V_per_m2": 1.25, "asymmetry": 0.41, "Vzz_axis": "towards a neighbouring Te", "isotope": "87Sr", "quadrupole_coupling_size_MHz": 9.21, "highest_NQR_line_MHz": 1.51}, "Y": {"Vzz_1e21_V_per_m2": null}, "Te1": {"Vzz_1e21_V_per_m2": -5.3, "asymmetry": 0.1}, "Te2": {"Vzz_1e21_V_per_m2": -5.45, "asymmetry": 0.03}}}, "ground_state": {"method": "r²SCAN+rVV10", "program": "dft", "energy_above_hull_meV_per_atom": 42, "magnetic_order": "none"}, "notes_on_the_results": {"notes": ["In 10²¹ V/m², Vzz comes out as +0.12 (asymmetry 0.49) at Y. That isn't given as a value, since it changes much with the k-points.", "At Te1 and Te2, a coarser mesh of k-points may change the gradient by up to a quarter, or by 0.04 × 10²¹ V/m² where it is small."]}, "run_times": {"this_property": ["r²SCAN+rVV10 single point with electric field gradients, 2 runs (12 atoms): 23 s (240 k-points) and 27 s (8×8×8 k-mesh) on 16 vCPUs (AMD EPYC)."]}}